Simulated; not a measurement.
{"formula": "Sr2Cu3ZnGa4", "space_group": "P-4m2", "property": "orbital make-up of the electronic states", "method": {"name": "r²SCAN, with Löwdin's projections of the states", "program": "our DFT code", "known_error": "In our tests on 61 crystals, our DFT code and VASP agreed within 0.05 eV on a centre and 1 point on a share nine times in ten, but another choice of orbitals often changes a share by 10 to 60% of itself, and typically moves a centre by 0.1 eV, or by 0.3 for an early metal's d and 0.7 for a metal's p."}, "notes": ["Our DFT code projects the states on free atoms' orbitals, made orthogonal by Löwdin's method, and our own script averages over energy, so counts and shares are approximate.", "A shell's centre is the mean energy of the middle 80% of its filled states, over all its element's atoms, and its marks are the means around their 10% and 90% points. Its count includes its share of the bonds, so a formally empty shell has one too.", "In our tests against measurement (in arXiv:1505.05245 and arXiv:2007.11150), r²SCAN put the d states of Zn and Cd 1.6 to 3.2 eV too high.", "Energies are from the Fermi level, and states are counted down to −12 eV, or −17 for Zn 3d, Ga 4s and Ga 4p. A shell may have gaps between its marks, so its centre is a mean and needn't be a level. Weight in a distant band can pull a mark far out, and the centre too.", "Densities of states are of both spins, and are converged to about 5%, except beside narrow peaks and in dips. Those at the Fermi level are averaged over about 0.1 eV, so beside a steep edge they take in its tail.", "The rest of the states lies in shells that aren't named, such as most elements' outer s, or in no orbital, as between the atoms. Most metals' empty p shells aren't projected on, so their neighbours' counts and shares take in part of that weight.", "The empty d shell of Sr is projected on for the shares, and not for the counts.", "The d shell of Sr is wide enough to take in part of the neighbours' states, so its weight at the Fermi level can be too high."], "structure": {"cell": {"a": 4.284, "c": 10.371}, "sites": [["Sr", "2g", 0, 0.5, 0.2502], ["Cu", "1a", 0, 0, 0], ["Cu", "2g", 0, 0.5, 0.6258], ["Zn", "1b", 0.5, 0.5, 0], ["Ga", "1c", 0.5, 0.5, 0.5], ["Ga", "1d", 0, 0, 0.5], ["Ga", "2g", 0, 0.5, 0.8703]], "relaxed_in": "r²SCAN", "starting_structure": "a calculated one from the Alexandria database"}, "values": {"filled_shells": {"Cu 3d": {"electrons_per_atom": 9.7, "centre_eV": -3.17, "lower_mark_eV": -3.8, "upper_mark_eV": -2.5}, "Zn 3d": {"electrons_per_atom": 9.9, "centre_eV": -7.46, "lower_mark_eV": -7.8, "upper_mark_eV": -7.0}, "Ga 4s": {"electrons_per_atom": 1.5, "centre_eV": -6.16, "lower_mark_eV": -8.6, "upper_mark_eV": -1.7}, "Ga 4p": {"electrons_per_atom": 2.7, "centre_eV": -2.34, "lower_mark_eV": -6.0, "upper_mark_eV": -0.3}}, "states_at_the_fermi_level_per_eV_per_atom": 0.44, "mean_states_per_eV_per_atom_in_ranges_from_the_fermi_level": {"−1.5 to 0 eV": 0.46, "−0.3 to 0 eV": 0.45, "0 to 0.3 eV": 0.42, "0 to 1.5 eV": 0.35}, "shares_at_the_fermi_level_percent": {"Ga 4p": 54, "Sr 4d": 25, "Cu 3d": 8, "Ga 4s": 4, "the rest": 9}, "states_at_the_fermi_level_per_eV_per_atom_of_its_element": {"Sr 4d": 0.54, "Cu 3d": 0.12, "Zn 3d": 0.017, "Ga 4s": 0.043, "Ga 4p": 0.6}}, "ground_state": {"method": "r²SCAN", "program": "our DFT code", "energy_above_hull_meV_per_atom": 58, "magnetic_order": "none"}, "repeats": [{"of": "the analysis of the shells", "report": ["Our own script projected VASP's r²SCAN states of our DFT code's structure on free atoms' orbitals, made orthogonal by Löwdin's method, so counts and shares are approximate.", "Filled states per atom, of the shells that this analysis covers, with their centre, and in brackets their mean energies around the 10% and the 90% mark: Cu 3d, 9.7 electrons at −3.19 eV (−3.79 to −2.46); Zn 3d, 10.0 electrons at −7.47 eV (−7.82 to −7.04); Ga 4s, 1.5 electrons at −6.14 eV (−8.56 to −1.73); Ga 4p, 2.8 electrons at −2.34 eV (−5.98 to −0.34).", "Energies are from the Fermi level, and states are counted down to −12 eV, or −17 for Zn 3d, Ga 4s and Ga 4p. A shell may have gaps between its marks, and a little weight in a distant band can pull either one far out."]}, {"of": "the analysis of the Fermi level", "report": ["Our own script projected VASP's r²SCAN states of our DFT code's structure on free atoms' orbitals, made orthogonal by Löwdin's method, so counts and shares are approximate.", "States at the Fermi level, per eV and per atom of each element: Sr 4d 0.546, Cu 3d 0.114, Zn 3d 0.015, Ga 4s 0.044 and Ga 4p 0.602. So the states there are 25% Sr 4d, 8% Cu 3d, 4% Ga 4s, 55% Ga 4p and 8% in other orbitals. The d shell of Sr is wide enough to take in part of its neighbours' states, so its share can be too high.", "All the states, of both spins, per eV and atom: 0.440 at the Fermi level. Below it they average 0.454 over 0.3 eV and 0.462 over 1.5 eV, and above it 0.422 and 0.348.", "Within 1.5 eV of the Fermi level, and averaged over about 0.1 eV, that density is highest (0.56) at −0.55 eV. It is lowest (0.28) at the upper end of that range."]}], "notes_on_the_results": {"notes": ["Within 1.5 eV of the Fermi level the density of states, per eV and atom and averaged over about 0.1 eV, is highest (0.57) at −0.55 eV. Within 1.5 eV of the Fermi level it is lowest (0.28) at the upper end of that range."]}, "run_times": {"this_property": ["Our DFT code, r²SCAN single point with density of states, 2 runs (10 atoms, 256 k-points, 1,575-point k-mesh for the density of states): 33 s each on 16 vCPUs (AMD EPYC).", "Of these, the runs added for the analysis of the shells (methods run: r²SCAN) used 8.8 vCPU-minutes.", "Of these, the runs added for the analysis of the Fermi level (methods run: r²SCAN) used 8.8 vCPU-minutes.", "A calculation may also rest on runs that weren't added for it."]}}